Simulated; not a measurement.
{"step": "CH3C(CH2)CC(CH2)CH3* → CH3C(CH)CC(CH2)CH3* + H*", "face": "Ru(10-11)", "about": "Part of a network of reactions for the thermal atomic layer deposition of Ru on itself. The slab was cut from the crystal at rev-vdW-DF2's lattice (a = 2.711, c = 4.276 Å), and is 6.5 Å thick, with its lowest 50% of atoms held. In rev-vdW-DF2 its surface energy is 10% above that of the lowest face that was tried, (0001). In rev-vdW-DF2's tests of this slab with Cl, CO and an adatom, a finer k-mesh than the energies' moved an energy of adsorption by up to 0.02 eV (1.0%), a wider cell (where the site was the same) by 0.008 eV (0.4%), and more held layers by 0.09 eV (4.8%), where the percentages are of those energies' mean size.", "method": "Plane-wave PAW DFT in our DFT code. rev-vdW-DF2 made the structures and vibrations, from starts that learned potentials proposed, and r²SCAN+rVV10, optB88-vdW and RPBE are single points on those structures. optB88-vdW is close kin to rev-vdW-DF2, so their agreement shows little, and RPBE has no dispersion, so it binds large fragments too weakly. A star marks what is adsorbed. Each fragment is alone in its cell on a clean face, where a film that grows is crowded and rough. Energies are electronic, with no zero-point energy unless they say so. The slab is Ru56, with its lowest 28 atoms held, in a cell of 0.93 nm² by 25 Å, with a dipole correction. Its k-mesh is 2×2 shifted for structures and 3×3 for energies, which are extrapolated from a Gaussian smearing of 0.2 eV. Each energy had a search for lower electronic states. rev-vdW-DF2's also tested for a magnet, and the other methods have spin only where it found one. Wavenumbers are with the slab held still, so by the reduced mass the stretch of a bond to one of its atoms is too low, by up to about half where that atom is much the lighter. Reactants and products are each at their lowest found, and apart, from runs that aren't among those timed here. Atoms count as bonded within 1.22 times the sum of their covalent radii plus 0.1 Å, and hollows of different stacking aren't told apart.", "search": "The learned potential PET-MAD began 18 scans and 40 guesses with the bonds half made, and refined the lowest, which it also tried at 24 other places. Another learned potential climbed from 32 copies of the lowest tops. DFT tried 3 of the lowest paths, and a lower one may exist. Moves between sites and conformers are taken to be faster than the step. One calculator jumped between all these structures, which is the likely cause of any warning on its trajectory's energy.", "known_errors": ["Against 15 barriers of small molecules on Ru, Rh, Ir and NiAl, derived from measurements (three are those of functionals that match molecular beams, one of them RPBE), the mean absolute error was 0.41 eV (46% of the mean size) in rev-vdW-DF2, 0.50 (55%) in r²SCAN+rVV10, 0.35 (39%) in optB88-vdW and 0.16 (18%) in RPBE. On average rev-vdW-DF2 put the 7 from the gas 0.56 eV (77%) too low, the 5 splittings on the surface 0.29 eV (31%) too low and the 3 recombinations 0.28 eV (22%) too high. In rev-vdW-DF2, 29 differences between them of over 0.2 eV (0.87 on average) were 58% off, and 86% had the right sign. So rev-vdW-DF2 missed our pass mark (0.2 eV and 25%, with differences under 50% off and 85% right in sign). RPBE met it. Trends between faces are barely tested. No measured case had a halogen, a precursor or a large ligand, or was on Mo or a silicide.", "A random 162 steps were searched again on PET-MAD alone, about three times as hard and from another seed. In rev-vdW-DF2 its top was over 0.1 eV lower (about 14% of a typical barrier) in 24, and that much higher in 11. Only 10 of the lower ones were converged saddles that lead to the products, and those were at most 0.5 eV lower.", "As a test of the program alone, VASP made r²SCAN+rVV10 single points on the same structures for 1099 steps of smaller fragments without spin. Its barriers differed from our DFT code's by a mean 0.004 eV (0.6% of their mean size), and by at most 0.03."], "outcome": "The top is a saddle that was converged on DFT's forces, with a negative curvature along its mode. DFT relaxations from its two sides gave the structures before and after it. Those could stop at 0.05 eV/Å, so either may be a shelf and no true minimum.", "top_above_the_reactants_eV": {"rev-vdW-DF2": 0.24, "r²SCAN+rVV10": 0.24, "optB88-vdW": 0.27, "RPBE": 0.27, "range": "0.03 eV, 12% of their mean size (0.03 eV without RPBE)"}, "reaction_energy_eV": {"rev-vdW-DF2": -0.51, "r²SCAN+rVV10": -0.66, "optB88-vdW": -0.36, "RPBE": -0.45, "range": "0.30 eV, 61% of their mean size (0.30 eV without RPBE)", "signs": "agree"}, "rates": {"about": "By transition-state theory, at kT/h over the highest in free energy of the top and the two sides, with no tunnelling, diffusion or count of equivalent paths. Where two fragments meet, a constant is per site, and is to be multiplied by both coverages. The adsorbate's atoms vibrate harmonically on a rigid slab, with imaginary modes and those under 50 cm⁻¹ raised to that, which understates the entropy of what is loosely bound.", "°C": [200, 300, 400], "forward": {"rev-vdW-DF2_zero_point_change_to_the_top_eV": -0.11, "rev-vdW-DF2_prefactor_over_the_top_at_300_°C_per_s": "1.1e+13", "log10_rate_constant_per_s": {"rev-vdW-DF2": [11.6, 11.9, 12.2], "r²SCAN+rVV10": [11.6, 11.9, 12.1], "optB88-vdW": [11.3, 11.7, 11.9], "RPBE": [11.3, 11.7, 11.9], "range": [0.3, 0.2, 0.3], "range_without_RPBE": [0.3, 0.2, 0.3]}}, "backward": {"rev-vdW-DF2_zero_point_change_to_the_top_eV": -0.01, "rev-vdW-DF2_prefactor_over_the_top_at_300_°C_per_s": "2.3e+13", "log10_rate_constant_per_s": {"rev-vdW-DF2": [5.5, 7.0, 8.0], "r²SCAN+rVV10": [3.8, 5.5, 6.7], "optB88-vdW": [6.8, 8.0, 8.9], "RPBE": [5.8, 7.2, 8.1], "range": [3.0, 2.5, 2.2], "range_without_RPBE": [3.0, 2.5, 2.2]}}}, "in_rev-vdW-DF2": {"apart": {"CH3C(CH2)CC(CH2)CH3*": "C to 2 Ru (×3); H to 1 Ru (×2); C to 1 Ru (×2)", "CH3C(CH)CC(CH2)CH3*": "C to 3 Ru (×2); C to 1 Ru (×2); C to 2 Ru; H to 1 Ru", "H*": "H to 3 Ru"}, "along_the_path": {"before": {"eV_against_the_top_on_the_structures_mesh": -0.23, "parting_C1–H2_Å": 1.17, "bonded": "C to 2 Ru (×3); H to 1 Ru (×2); C to 1 Ru (×2)"}, "top": {"eV_against_the_top_on_the_structures_mesh": 0.0, "parting_C1–H2_Å": 1.58, "bonded": "C to 2 Ru (×3); H to 1 Ru (×2); C to 1 Ru"}, "after": {"eV_against_the_top_on_the_structures_mesh": -0.51, "parting_C1–H2_Å": 2.62, "bonded": "C to 2 Ru (×3); H to 3 Ru; C to 1 Ru; H to 1 Ru"}}, "at_the_top": {"bonds_to_the_slab_Å": {"C1–Ru(s)": [2.12, 2.12], "H2–Ru(s)": [1.67], "C9–Ru(s)": [2.04, 2.08], "C10–Ru(s)": [2.45], "C11–Ru(s)": [2.16, 2.36], "H12–Ru(s)": [1.94]}, "own_bonds_Å": {"C1–C4": 1.44, "C4–C5": 1.51, "C4–C9": 1.44, "C9–C10": 1.42, "C10–C11": 1.47, "C11–H12": 1.16, "C10–C14": 1.51}, "bader_charge_e": -0.76, "bader_charges_e": {"C1": -0.28, "C4": -0.04, "C5": 0.03, "C9": -0.32, "C10": -0.03, "C11": -0.24, "C14": 0.02}, "work_function_eV": {"clean": 5.2, "with_it": 4.03}, "d_band_centre_of_the_bonded_atoms_when_clean_eV": -1.38, "largest_move_of_a_slab_atom_Å": 0.11, "wavenumbers_cm-1": "833i 84 98 116 149 170 202 228 260 287 322 329 361 390 481 502 561 575 604 625 790 846 874 953 958 983 996 1011 1092 1111 1171 1229 1268 1342 1346 1373 1399 1419 1425 1433 1439 1797 2345 2904 2914 2970 2991 2995 2995 3015 3029", "structure_Å": "C1 0.00 0.00 1.56; H2 1.57 0.07 1.42; H3 -0.06 -0.83 2.28; C4 -0.50 1.26 2.04; C5 -1.23 1.32 3.36; H6 -1.84 0.41 3.52; H7 -1.90 2.19 3.41; H8 -0.50 1.39 4.19; C9 -0.08 2.51 1.45; C10 0.64 3.63 1.94; C11 0.16 4.99 1.68; H12 -0.97 5.07 1.90; H13 0.63 5.77 2.29; C14 1.65 3.44 3.05; H15 2.48 4.17 2.96; H16 1.17 3.62 4.03; H17 2.08 2.43 3.05; Ru(s) 1.17 -0.12 -0.20; Ru(s) -1.54 -0.13 0.11; Ru(s) 1.18 2.61 -0.22; Ru(s) -1.58 2.57 0.08; Ru(s) 1.14 5.31 -0.23; Ru(s) -1.52 5.32 0.05"}}, "run_times": ["a search for a fragment's poses with the learned potential PET-MAD (73 atoms): 413 s on 16 vCPUs (AMD EPYC).", "a search for a step's saddles with the learned potential PET-MAD (73 atoms): 481 s on 16 vCPUs (AMD EPYC).", "rev-vdW-DF2 search for a saddle and its ends in our DFT code, with the learned potential PET-MAD choosing the steps, 2 runs (73 atoms): 372 to 2,002 s each on 16 vCPUs (AMD EPYC, Intel Xeon).", "rev-vdW-DF2 relaxation of a slab in our DFT code (56 atoms): 27 s on 16 vCPUs (AMD EPYC).", "rev-vdW-DF2 single point on a slab in our DFT code, with a search for lower electronic states, 3 runs (56 to 73 atoms): 19 to 386 s each on 16 vCPUs (AMD EPYC).", "r²SCAN+rVV10 single point on a slab in our DFT code, with a search for lower electronic states, 2 runs (56 to 73 atoms): 107 to 354 s each on 16 vCPUs (AMD EPYC, Intel Xeon).", "optB88-vdW single point on a slab in our DFT code, with a search for lower electronic states, 2 runs (56 to 73 atoms): 35 to 68 s each on 16 vCPUs (AMD EPYC, Intel Xeon).", "RPBE single point on a slab in our DFT code, with a search for lower electronic states, 2 runs (56 to 73 atoms): 29 to 32 s each on 16 vCPUs (AMD EPYC).", "searches for saddles and their ends with a learned potential, and not DFT (73 atoms): 5 s on one shared H100.", "rev-vdW-DF2 force constants of an adsorbate by finite differences in our DFT code, 3 runs (73 atoms): 735 to 1,301 s each on 16 vCPUs (AMD EPYC, Intel Xeon)."]}